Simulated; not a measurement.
{"formula": "Sr2MgN2", "space_group": "Ibam", "property": "relaxed structure and formation energy", "method": {"name": "r²SCAN", "program": "dft", "known_error": "On compounds other than oxides and halides in our tests, it missed measured formation enthalpies by 0.06 eV per atom and volumes by 1.6% on average. Its competing phases and elements may have used any of our builds. Put on one zero, their energies agreed within 0.13 meV per atom in nine of ten, but about one magnetic run in fifty ended in another state."}, "notes": ["A learned potential took the relaxation's first steps, and DFT finished it. No distortion of lower symmetry was looked for, except any that an order of spins or orbitals brings, so the crystal may be unstable against one.", "The hull is built from a list of measured and predicted phases of these elements, in the same method. Most of those were relaxed by a learned potential and then loosely by DFT, which in a few left the potential's cell as it was.", "The formation energy is relative to fcc Sr (ferromagnetic in r²SCAN, unlike the real metal; the moments lower that metal by about 8 meV per Sr atom), hcp Mg and N₂ molecules.", "The gap in r²SCAN is typically 20 to 30% too narrow, by our tests."], "caution": "Some of these results are doubtful; see the notes after them.", "structure": {"cell": {"a": 6.058, "b": 10.223, "c": 5.507}, "sites": [["Sr", "8j", 0.1418, 0.35, 0], ["Mg", "4a", 0, 0, 0.25], ["N", "8j", 0.2138, 0.1029, 0]], "relaxed_in": "r²SCAN", "before_relaxation": {"source": "a calculated one from the Alexandria database", "space_group": "Ibam", "cell": {"a": 6.134, "b": 10.252, "c": 5.583}, "sites": [["Sr", "8j", 0.1408, 0.3497, 0], ["Mg", "4a", 0, 0, 0.25], ["N", "8j", 0.2154, 0.1026, 0]]}}, "values": {"formation_energy_eV_per_atom": -0.707, "energy_above_hull_meV_per_atom": 70, "cohesive_energy_eV_per_atom": 3.68, "band_gap_eV": 1.4, "gap_is_direct": true, "least_direct_gap_eV": 1.4, "density_g_per_cm3": 4.43, "volume_Å3_per_atom": 17.05, "magnetic_order": "none", "dimensions_of_bonding": 3, "is_polar": false, "nearest_neighbours_Å": {"Mg–N": 2.16, "Sr–N": 2.56}, "neighbours": {"Sr": "5 N at 2.56 to 2.93 Å [SrN₅ square pyramid; 1 more N at 3.50 Å]", "Mg": "4 N at 2.16 Å [MgN₄ tetrahedron, angles 101 to 122°]", "N": "2 Mg at 2.16 Å (79° apart) and 5 Sr at 2.56 to 2.93 Å"}, "shortest_distances_of_other_pairs_Å": {"Mg–Mg": 2.75, "Sr–Mg": 2.99, "Sr–Sr": 3.25}, "lowest_mixture_of_other_formulas": [{"formula": "SrMg2N2", "space_group": "P-3m1", "share_of_atoms": 0.5, "formation_energy_eV_per_atom": -0.872, "structure_is_from": "the Materials Project"}, {"formula": "Sr2N", "space_group": "R-3m", "share_of_atoms": 0.3, "formation_energy_eV_per_atom": -0.683, "structure_is_from": "the Materials Project"}, {"formula": "SrN", "space_group": "C2/m", "share_of_atoms": 0.2, "formation_energy_eV_per_atom": -0.679, "structure_is_from": "the Materials Project"}], "energy_above_that_mixture_meV_per_atom": 70}, "notes_on_the_results": {"notes": ["In a separate calculation of its elastic constants at 0 K, a strain lowered the structure's energy, so it came out mechanically unstable. These values are for it undistorted.", "Through its 5 N, Sr shares edges with 7 Sr and 2 Mg, and corners with 6 Sr (Sr–N–Sr 89 to 171°) and 6 Mg. Through its 4 N, Mg shares edges with 4 Sr and 2 Mg, and corners with 12 Sr.", "Another structure of this formula, one from the Materials Project in space group I4/mmm, lies 72 meV per atom above the crystal.", "No moments survive from a start with parallel spins.", "The band gap is direct, at the zone-boundary point k = (0, 1, 0). Here k is in the reciprocal axes of the conventional cell."]}, "run_times": {"relaxation_and_ground_state": ["The learned potential PET-MAD, first guess at the structure, which DFT may not use (10 atoms): 17 s on 4 vCPUs (AMD EPYC).", "r²SCAN single point, 2 runs (10 atoms): 10 s (240 k-points) and 11 s (72 k-points, spin-polarised) on 4 vCPUs (AMD EPYC).", "r²SCAN relaxation (10 atoms, 72 k-points, 5 steps): 12 s on 4 vCPUs (AMD EPYC).", "r²SCAN single point with band energies, 2 runs (10 atoms, 72 k-points): 6 s (bands at 4 k-points) and 13 s (bands at 76 k-points) on 4 vCPUs (AMD EPYC).", "Together these used 4.6 vCPU-minutes."]}}